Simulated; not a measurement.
{"formula": "Rb2Ag2SiS4", "space_group": "C2/c", "property": "spin–orbit splittings at the band edges", "method": {"name": "r²SCAN with spin–orbit coupling", "program": "dft", "known_error": "In our tests on 11 semiconductors with no atom heavier than tellurium, r²SCAN's split-off energies were typically 5% under the measured ones (in Carrier and Wei, arXiv:cond-mat/0403409), while its gaps are usually too narrow, and its spin splittings have had only one test against measurement (Sakano et al., arXiv:1205.3005)."}, "notes": ["The bands, and so the gap, were made self-consistent with spin–orbit coupling, with no atom moved.", "The crystal has an inversion, which with time reversal keeps every level twofold, so no band's spins are split.", "Coordinates of k are in the reciprocal axes of the conventional cell.", "The remaining notes are on the crystal's structure and ground state.", "r²SCAN+rVV10 puts Cu's and Ag's filled d levels too high, so such a compound's gap is typically 0.6 to 1.1 eV too narrow, and can close."], "structure": {"cell": {"a": 7.371, "b": 21.81, "c": 6.295, "beta": 115.83}, "sites": [["Rb", "4e", 0, 0.0587, 0.25], ["Rb", "4e", 0, 0.808, 0.25], ["Ag", "4e", 0, 0.3186, 0.25], ["Ag", "4e", 0, 0.4646, 0.25], ["Si", "4e", 0, 0.6229, 0.25], ["S", "8f", 0.1971, 0.3213, 0.6637], ["S", "8f", 0.1995, 0.4327, 0.0393]], "relaxed_in": "r²SCAN+rVV10", "starting_structure": "a guess, made by putting other elements into another crystal's structure, and relaxing or resizing it with learned potentials"}, "values": {"r²SCAN_gap_without_the_coupling_eV": 2.9, "r²SCAN_gap_with_the_coupling_eV": 2.89, "valence_top_at": "near k = (0.46, 1, −0.15)", "conduction_bottom_at": "Γ", "valence_spin_splitting_meV": 0, "valence_spin_splitting_coefficient_α_eV_Å": 0, "conduction_spin_splitting_meV": 0, "conduction_spin_splitting_coefficient_α_eV_Å": 0}, "ground_state": {"method": "r²SCAN+rVV10", "program": "dft", "energy_above_hull_meV_per_atom": 0, "magnetic_order": "none"}, "notes_on_the_results": {"notes": ["Without the coupling, neither edge is a threefold level that lies clear of the other bands, so no split-off energy is given."]}, "run_times": {"this_property": ["r²SCAN single point (18 atoms, 24 k-points): 14 s on 4 vCPUs (Intel Xeon).", "r²SCAN single point (18 atoms, 90 k-points): 9 s on 16 vCPUs (Intel Xeon).", "r²SCAN single point with band energies (18 atoms, 24 k-points, bands at 81 k-points): 17 s on 16 vCPUs (Intel Xeon).", "r²SCAN single point with band energies, 2 runs (18 atoms, 24 k-points, bands at 15 k-points): 21 to 32 s each on 4 vCPUs (Intel Xeon).", "r²SCAN+SOC single point with band energies (18 atoms, 24 k-points, with a search for the band edges over many further k-points): 27 s on 16 vCPUs (Intel Xeon).", "Together these used 19 vCPU-minutes."]}}